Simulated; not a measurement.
{"formula": "BaAl4Se7", "space_group": "Pmn2_1", "property": "relaxed structure and formation energy", "method": {"name": "r²SCAN+rVV10", "program": "dft"}, "notes": ["A learned potential took the relaxation's first steps, and DFT finished it. No distortion of lower symmetry was looked for, except any that an order of spins or orbitals brings, so the crystal may be unstable against one.", "The hull is built from a list of measured and predicted phases of these elements, in the same method. Most of those were relaxed by a learned potential and then loosely by DFT, which in a few left the potential's cell as it was.", "A label such as Al1 counts that element's sites, in the structure's order.", "The formation energy is relative to bcc Ba, fcc Al and trigonal Se.", "The gap in r²SCAN+rVV10 is typically 20 to 30% too narrow, by our tests."], "structure": {"cell": {"a": 15.454, "b": 6.515, "c": 6.191}, "sites": [["Ba", "2a", 0, 0.1526, 0], ["Al", "4b", 0.1199, 0.6695, 0.3723], ["Al", "4b", 0.2485, 0.1845, 0.3896], ["Se", "2a", 0, 0.8634, 0.4939], ["Se", "4b", 0.1138, 0.3234, 0.4862], ["Se", "4b", 0.1152, 0.6887, 0.9894], ["Se", "4b", 0.2452, 0.1744, 0.9951]], "relaxed_in": "r²SCAN+rVV10", "before_relaxation": {"source": "a calculated one from the Alexandria database", "space_group": "Pmn2_1", "cell": {"a": 15.747, "b": 6.619, "c": 6.308}, "sites": [["Ba", "2a", 0, 0.1391, 0], ["Al", "4b", 0.1203, 0.6675, 0.3501], ["Al", "4b", 0.2482, 0.1814, 0.3688], ["Se", "2a", 0, 0.8561, 0.474], ["Se", "4b", 0.114, 0.3212, 0.4592], ["Se", "4b", 0.1164, 0.6946, 0.9709], ["Se", "4b", 0.2472, 0.1748, 0.9764]]}}, "values": {"formation_energy_eV_per_atom": -1.288, "energy_above_hull_meV_per_atom": 12, "cohesive_energy_eV_per_atom": 4.3, "band_gap_eV": 2.82, "gap_is_direct": false, "least_direct_gap_eV": 2.98, "density_g_per_cm3": 4.25, "volume_Å3_per_atom": 25.97, "magnetic_order": "none", "dimensions_of_bonding": 3, "is_polar": true, "nearest_neighbours_Å": {"Al–Se": 2.35, "Ba–Se": 3.51}, "neighbours": {"Ba": "12 Se at 3.51 to 3.92 Å [BaSe₁₂ anticuboctahedron]", "Al1 and Al2": "4 Se at 2.35 to 2.44 Å [AlSe₄ tetrahedron, angles 103 to 126°]", "Se1, Se2 and Se3": "2 Al at 2.35 to 2.38 Å (103 to 105° apart) and 2 Ba at 3.51 to 3.92 Å", "Se4": "3 Al (1 at 2.43 and 2 at 2.44 Å) and 1 Ba at 3.79 Å"}, "shortest_distances_of_other_pairs_Å": {"Al–Al": 3.71}, "lowest_mixture_of_other_formulas": [{"formula": "BaAl2Se4", "space_group": "Cccm", "share_of_atoms": 0.583, "formation_energy_eV_per_atom": -1.517, "structure_is_from": "the Materials Project"}, {"formula": "Al2Se3", "space_group": "Pnma", "share_of_atoms": 0.417, "formation_energy_eV_per_atom": -0.996, "structure_is_by_analogy": true}], "energy_above_that_mixture_meV_per_atom": 12}, "measured": ["Measured on BaAl4Se7 (Pc): volume 25.32 Å³/atom (93 K, diffraction)."], "notes_on_the_results": {"notes": ["Through its 12 Se, Ba shares faces with 2 Ba, edges with 2 Ba and 8 Al, and corners with 10 Al. Through its 4 Se, Al1 shares edges with 2 Ba, and corners with 3 Ba and 5 Al (Al–Se–Al 103 to 106°). Through its 4 Se, Al2 shares edges with 2 Ba, and corners with 2 Ba and 6 Al (Al–Se–Al 105 to 107°).", "The Al₂Se₃ in the mixture lies 5 meV per atom below a measured form, which is in space group Cc (COD 2310488).", "Another structure of this formula, a measured one (COD 7015593) in space group Pc, lies 2 meV per atom above the crystal, which counts as a tie, and has nearly the same volume.", "No moments survive from a start with parallel spins.", "The band gap is indirect, from the zone-boundary point k = (0.5, 0, 0.5) to Γ. The least direct gap lies at Γ. Here k is in the reciprocal axes of the conventional cell."], "on_the_method": {"known_error": "On compounds with a large volume per atom in our tests, it missed measured formation enthalpies by 0.06 eV per atom and volumes by 1.7% on average. Its competing phases and elements may have used any of our builds. Put on one zero, their energies agreed within 0.13 meV per atom in nine of ten, but about one magnetic run in fifty ended in another state."}}, "run_times": {"relaxation_and_ground_state": ["The learned potential PET-MAD, first guess at the structure, which DFT may not use (24 atoms): 14 s on 4 vCPUs (AMD EPYC).", "r²SCAN+rVV10 single point, 2 runs (24 atoms): 18 s (60 k-points) and 25 s (18 k-points, spin-polarised) on 16 vCPUs (Intel Xeon).", "r²SCAN+rVV10 relaxation (24 atoms, 18 k-points, 6 steps): 28 s on 16 vCPUs (Intel Xeon).", "r²SCAN+rVV10 single point with band energies, 2 runs (24 atoms, 18 k-points): 20 s (bands at 15 k-points) and 38 s (bands at 36 k-points) on 16 vCPUs (Intel Xeon).", "Together these used 35 vCPU-minutes."]}}